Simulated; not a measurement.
{"series": "Loss of hmds from M(hmds)(OMe)3 as a radical, in the gas", "what_changes": "the central atom, M", "about": "These values are gathered from the members' own records, and the series may have further members that aren't given here. A pair of members is compared in the methods that have both. The methods disagree on it if two put it in opposite orders, each by more than any stated margin, and it's otherwise too close to tell if one is within that margin. Signs are counted likewise. A percentage is null where the mean size is within the margin. Agreement between methods doesn't show that they're right.", "quantities": [{"quantity": "the reaction's enthalpy at 298 K, in kJ/mol", "methods_and_checks": [{"for": ["Ti(hmds)(OMe)3", "Zr(hmds)(OMe)3", "Hf(hmds)(OMe)3"], "about": "Single points, in Gaussian bases, on PBE0-D3(BJ) structures, with shared vibrational and spin–orbit terms. CCSD(T) is in a triple-zeta basis, with MP2's correction to quadruple zeta. A member may never have been made. The check that follows covers only the members that are marked as within it. On 30 measured transition metals' bond enthalpies (nearly all to F, Cl or methyl, and none of them to Zr or Hf), ωB97M-V is off by a mean of 18 kJ/mol (4.8%), and passes the marks that were set beforehand."}, {"for": ["Si(hmds)(OMe)3"], "about": "Single points, in Gaussian bases, on PBE0-D3(BJ) structures, with shared vibrational and spin–orbit terms. CCSD(T) is in a triple-zeta basis, with MP2's correction to quadruple zeta. A member may never have been made. The check that follows covers only the members that are marked as within it. On 36 measured main-group bond enthalpies (nearly all to H, halogens or alkyls, and none of them to Ga or In), ωB97M-V is off by a mean of 10 kJ/mol (3.1%), and passes the marks that were set beforehand."}], "members": [{"member": "Ti(hmds)(OMe)3", "note": "ωB97M-V's reaction energy is 30 kJ/mol below CCSD(T)'s 401 (both electronic), so the main value is unsure.", "ωB97M-V": 362.4, "PBE0-D3(BJ)": 363.9, "r²SCAN-D4": 374.5, "ωB97M(2)": 382.9, "CCSD(T)": 392.1}, {"member": "Zr(hmds)(OMe)3", "ωB97M-V": 450.2, "PBE0-D3(BJ)": 434.6, "r²SCAN-D4": 422.0, "ωB97M(2)": 452.1, "CCSD(T)": 456.9}, {"member": "Hf(hmds)(OMe)3", "ωB97M-V": 472.6, "PBE0-D3(BJ)": 452.1, "r²SCAN-D4": 440.4, "ωB97M(2)": 475.4, "CCSD(T)": 477.9}, {"member": "Si(hmds)(OMe)3", "ωB97M-V": 518.4, "PBE0-D3(BJ)": 486.9, "r²SCAN-D4": 468.5, "ωB97M(2)": 512.5, "CCSD(T)": 512.2}], "agreement": {"margin": 4.0, "all methods": {"on_each_member's_sign": {"agree": 4, "disagree": 0}, "on_each_pair's_order": {"agree": 6, "disagree": 0}}, "PBE0-D3(BJ) against ωB97M-V": {"on_each_member's_sign": {"agree": 4, "disagree": 0}, "on_each_pair's_order": {"agree": 6, "disagree": 0}, "mean_difference": -16.5, "mean_absolute_difference_as_percent_of_the_mean_size": 3.8, "mean_absolute_difference_in_changes_between_members_as_percent_of_their_mean_size": 21.2}, "r²SCAN-D4 against ωB97M-V": {"on_each_member's_sign": {"agree": 4, "disagree": 0}, "on_each_pair's_order": {"agree": 6, "disagree": 0}, "mean_difference": -24.5, "mean_absolute_difference_as_percent_of_the_mean_size": 6.8, "mean_absolute_difference_in_changes_between_members_as_percent_of_their_mean_size": 38.7}, "ωB97M(2) against ωB97M-V": {"on_each_member's_sign": {"agree": 4, "disagree": 0}, "on_each_pair's_order": {"agree": 6, "disagree": 0}, "mean_difference": 4.83, "mean_absolute_difference_as_percent_of_the_mean_size": 1.7, "mean_absolute_difference_in_changes_between_members_as_percent_of_their_mean_size": 16.3}, "CCSD(T) against ωB97M-V": {"on_each_member's_sign": {"agree": 4, "disagree": 0}, "on_each_pair's_order": {"agree": 6, "disagree": 0}, "mean_difference": 8.88, "mean_absolute_difference_as_percent_of_the_mean_size": 2.7, "mean_absolute_difference_in_changes_between_members_as_percent_of_their_mean_size": 22.2}}}, {"quantity": "the length of the bond that breaks, in Å", "methods_and_checks": ["Relaxed in PBE0-D3(BJ), in the DFT code. On 33 measured gas-phase bond lengths, PBE0-D3(BJ) is off by a mean of 0.009 Å (0.5%), and passes the marks that were set beforehand."], "members": [{"member": "Ti(hmds)(OMe)3", "PBE0-D3(BJ)": 1.912}, {"member": "Zr(hmds)(OMe)3", "PBE0-D3(BJ)": 2.081}, {"member": "Hf(hmds)(OMe)3", "PBE0-D3(BJ)": 2.065}, {"member": "Si(hmds)(OMe)3", "PBE0-D3(BJ)": 1.71}]}]}